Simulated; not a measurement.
{"formula": "NiHg", "space_group": "Pm-3m", "property": "relaxed structure and formation energy", "method": {"name": "r²SCAN", "program": "our DFT code", "known_error": "On alloys and other crystals with few anions or none in our tests, it missed measured formation enthalpies by 0.05 eV per atom and volumes by 1.5% on average. Its competing phases and elements may have used any of our builds. Put on one zero, their energies agreed within 0.13 meV per atom in nine of ten, but about one magnetic run in fifty ended in another state."}, "notes": ["A learned potential took the relaxation's first steps, and DFT finished it. No distortion of lower symmetry was looked for, except any that an order of spins or orbitals brings, so the crystal may be unstable against one.", "The values with spin–orbit coupling rest on a further run, with no atom moved. All the others leave it out. In our tests on six compounds, our DFT code and VASP differed by 0.01 eV per atom on average in the coupling's effect on the formation energy.", "The hull is built from a list of measured and predicted phases of these elements, in the same method. Most of those were relaxed by a learned potential and then loosely by DFT, which in a few left the potential's cell as it was.", "In our tests the cohesive energies of 22 transition metals missed by 0.4 eV per atom on average, and a compound carries its elements' errors in proportion.", "The states at the Fermi level are averaged over about 0.1 eV.", "The relaxed crystal is itself among the listed phases, one from the Materials Project."], "values": {"formation_energy_eV_per_atom": 0.228, "energy_above_hull_meV_per_atom": 234, "cohesive_energy_eV_per_atom": 2.33, "band_gap_eV": 0.0, "states_at_fermi_level_per_eV_per_atom": 0.58, "unenhanced_sommerfeld_coefficient_mJ_per_K2_per_mol_of_atoms": 1.37, "density_g_per_cm3": 14.3, "volume_Å3_per_atom": 15.05, "magnetic_order": "none", "formation_energy_with_spin_orbit_eV_per_atom": 0.174, "band_gap_with_spin_orbit_eV": 0.0, "states_at_fermi_level_with_spin_orbit_per_eV_per_atom": 0.59, "dimensions_of_bonding": 3, "is_polar": false, "nearest_neighbours_Å": {"Ni–Hg": 2.69}, "neighbours": {"Ni": "8 Hg at 2.69 Å and 6 Ni at 3.11 Å", "Hg": "8 Ni at 2.69 Å and 6 Hg at 3.11 Å"}, "lowest_mixture_of_other_formulas": [{"formula": "NiHg4", "space_group": "Im-3m", "share_of_atoms": 0.625, "formation_energy_eV_per_atom": -0.01, "structure_is_from": "the Materials Project"}, {"formula": "Ni", "share_of_atoms": 0.375}], "energy_above_that_mixture_meV_per_atom": 234}, "measured": ["Measured on HgNi (AuCu (L1_0) type, P4/mmm): density 15.4 g/cm³ (X-ray density, X-ray diffraction).", "Measured on NiHg (P4/mmm): volume 13.99 Å³/atom (diffraction).", "Measured on NiHg (P4/mmm): volume 13.98 Å³/atom (diffraction)."], "structure": {"cell": {"a": 3.111}, "sites": [["Ni", "1a", 0, 0, 0], ["Hg", "1b", 0.5, 0.5, 0.5]], "relaxed_in": "r²SCAN", "before_relaxation": {"source": "a calculated one from the Materials Project", "space_group": "P4/mmm", "cell": {"a": 3.102, "c": 3.258}, "sites": [["Ni", "1a", 0, 0, 0], ["Hg", "1d", 0.5, 0.5, 0.5]]}}, "notes_on_the_results": {"notes": ["The crystal's relaxation began in space group P4/mmm with 2 atoms in the primitive cell, and ended within 0.03 Å of the higher symmetry of space group Pm-3m.", "The formation energy is relative to ferromagnetic fcc Ni and solid Hg.", "Another structure of this formula, one from the Materials Project in space group P4/mmm, is level with the crystal, and has nearly the same volume.", "No lower state came from starting with parallel or opposed spins."]}, "run_times": {"relaxation_and_ground_state": ["Our DFT code, r²SCAN single point, 10 runs: from 5 s (2 atoms, 288 k-points, spin-polarised) to 11 s (4 atoms, 896 k-points, spin-polarised, light settings) on 4 vCPUs (AMD EPYC), summing to 74 s.", "Our DFT code, r²SCAN relaxation, 3 runs (2 atoms): from 13 s (2,816 k-points, 6 steps) to 28 s (6,750 k-points, 6 steps) on 4 vCPUs (AMD EPYC), summing to 59 s.", "Our DFT code, r²SCAN single point with band energies (2 atoms, 1,458 k-points, bands at 231 k-points): 7 s on 4 vCPUs (AMD EPYC).", "Our DFT code, r²SCAN single point with density of states (2 atoms, 4,394 k-points): 7 s on 4 vCPUs (AMD EPYC).", "Our DFT code, r²SCAN+SOC single point with density of states (2 atoms, 4,394 k-points): 14 s on 4 vCPUs (AMD EPYC).", "Together these used 11 vCPU-minutes."]}}